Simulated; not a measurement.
{"material": "amorphous SiO₂/largely crystalline HfO₂ with an oxide layer of 50% Sm and 50% Sr", "family": "dipole layers between amorphous silica and largely crystalline hafnia", "design": {"dopant": "Sm", "codopant": "Sr", "share": 50}, "added_cations_1e14_per_cm2": {"Sm": 3.63, "Sr": 3.63}, "method": "Learned potentials made this structure. NEP89 quenched the two films, and PET-MAD relaxed them, and then, with every mass set to 25 u, melted the middle of the stack at 5000 K, held it at 3200 K for 4.5 ps, cooled it to 1400 K in 9 ps and then to 100 K, and relaxed it. r²SCAN in our DFT code at 500 eV (PAW, Γ point, dipole correction) then relaxed it for up to 12 steps, towards 0.12 eV/Å. Atoms tagged 0 stayed where the potentials put them, and those tagged 2 moved as one body. The undoped stacks' and crystalline oxides' values were calculated beforehand in our DFT code, with the same PAW files. A threshold shift is the vacuum step of a blank, which is the same stack with a layer of HfO₂, less this stack's. The learned potential is poor for open 4f shells, so it melted Y in place of Sm, and only the DFT relaxation tells the two apart. There Sm is trivalent, with its 4f electrons held in the core, so their levels are left out of the gap.", "check_against_measurements": "This method missed its check: for six elements, differences between mean shifts were 0.32 V off, where 0.25 was allowed and predicting no change gives 0.44. That supports a large change's direction, and not its size. The other quantities are unchecked. No measured shift was compared for Sm. Measured with Sr alone, in other stacks: the most negative of five caps of unknown dose (Kirsch et al., Applied Physics Letters, 2008), whose shifts were 0.25 to 0.6 V in size (Sivasubramani et al., VLSI Symposium 2007).", "limits": "There is no silicon channel, gate metal or fixed charge, and the layer was put at the interface by hand. The potentials have no explicit long-range electrostatics. PET-MAD's energies favour large dipoles more than r²SCAN's do, so it probably exaggerates differences between layers. The slab's free faces can set its gap. The melt's height is fixed by an assumed volume for each oxide, which the added thickness mostly repeats.", "note": "This is one small glass. Its step scatters from glass to glass by 0.6 to 1.2 V, depending on the layer, so only the mean of many is a prediction. A state's shares are as our DFT code divides it among the atoms, and another division would give other shares.", "caution": "Some of these results are doubtful; see the notes after them.", "zero_of_the_shifts": "The blank only adds HfO₂ to HfO₂, which should shift nothing, yet its vacuum step lies 0.26 ± 0.05 V from that of the stack with no layer, for an unknown cause. So the zero of these shifts is unsure by about that much, and those from the blank were mostly more negative than the measured ones.", "threshold_shift_of_all_cells_V": {"mean": -0.923, "standard_error": 0.067, "cells": 128, "mean_from_the_stack_with_no_layer": -0.659}, "r2SCAN": {"vacuum_step_hafnia_less_silica_eV": -0.594, "slab_gap_eV": 4.15, "highest_filled_state_shares": {"Si": 0.0, "O": 0.95, "Hf": 0.05, "Sr": 0.0, "Sm": 0.0}, "lowest_empty_state_shares": {"Si": 0.09, "O": 0.63, "Hf": 0.05, "Sr": 0.05, "Sm": 0.18}, "threshold_shift_V": -1.201, "largest_force_left_eV_per_angstrom": 0.115, "dopants": {"Sm": {"effective_coordination_number": 5.08, "oxygen_bond_angstrom": 2.305, "share_of_its_oxygens_on_Si": 0.53, "share_of_its_oxygens_on_Hf": 0.47}, "Sr": {"effective_coordination_number": 5.22, "oxygen_bond_angstrom": 2.528, "share_of_its_oxygens_on_Si": 0.55, "share_of_its_oxygens_on_Hf": 0.5}}, "Si_O_Si_bridges": 43, "oxygens_on_one_Si": 10, "O_O_bonds": 0}, "structure_from_the_learned_potentials": {"cell_angstrom": [10.5, 10.5, 29.0], "elements": "Si O O Si O O Si O O O O O O O O O O O Si Si O Si O O O O Si Si O O Si O O Si Si O Si O Si Si O O O O Si Si O O O O O O O Si Si O O O Si Si Si O O Si O O O Si O O O Si O O O O Hf O O O O Hf O O O O Hf O O O O O O Hf O Hf O O Hf O O O O Hf Hf Hf Hf Hf O Hf Hf Hf Hf O Hf Hf Hf O Hf O O O O Hf O Hf O O O O O O O O O O Hf O O Hf O Hf O O Sr Sm Sr Sm O O Sr O O O Sr O O Sm O O O Sm", "tags": "001001101000110110010000100110111011001001111000011011011100100101110101111211211112112222121222212212221121211121221122111221112212122211222112111111111111111111", "positions_angstrom": [[9.808, 4.388, 6.026], [6.827, 3.411, 7.82], [9.174, 6.531, 12.128], [0.954, 9.727, 6.474], [6.502, 7.398, 5.478], [4.829, 6.5, 9.92], [2.951, 4.46, 9.101], [2.878, 5.903, 8.382], [8.276, 7.45, 9.843], [0.759, 0.532, 5.488], [5.803, 4.938, 6.03], [9.678, 7.114, 7.482], [4.818, 4.874, 12.403], [4.85, 10.089, 10.845], [9.866, 4.404, 7.641], [2.305, 9.894, 11.356], [9.742, 3.781, 12.342], [4.779, 7.23, 7.315], [6.358, 0.833, 6.462], [8.68, 0.109, 11.144], [8.28, 4.0, 5.632], [10.03, 7.358, 5.919], [0.396, 3.266, 5.534], [7.738, 0.859, 7.361], [6.235, 4.024, 10.433], [0.888, 8.255, 5.793], [6.811, 3.658, 6.224], [8.191, 7.68, 11.458], [8.645, 9.781, 14.333], [4.859, 0.7, 7.178], [0.051, 4.052, 9.097], [3.473, 7.041, 12.113], [5.111, 2.153, 11.891], [3.263, 0.778, 7.612], [5.812, 3.229, 9.076], [3.0, 4.788, 10.692], [3.914, 7.117, 8.658], [10.159, 9.804, 7.496], [5.722, 0.968, 10.954], [6.037, 6.415, 6.673], [4.265, 3.652, 8.639], [10.137, 2.768, 10.022], [5.909, 1.651, 9.494], [1.594, 3.728, 8.739], [4.114, 5.856, 11.243], [0.844, 1.93, 6.339], [7.196, 6.24, 7.832], [6.655, 10.052, 5.481], [10.175, 5.834, 5.352], [1.421, 2.285, 12.204], [10.449, 5.274, 10.233], [2.39, 1.992, 6.902], [3.167, 0.711, 9.22], [10.177, 9.867, 14.793], [7.415, 8.677, 5.875], [9.085, 9.084, 11.554], [9.57, 1.156, 11.998], [3.31, 8.501, 9.273], [9.21, 0.554, 8.008], [8.287, 7.394, 8.25], [10.459, 2.483, 11.614], [6.299, 2.237, 5.617], [8.869, 8.301, 5.231], [3.358, 9.898, 10.169], [10.222, 1.77, 7.538], [6.82, 7.774, 12.241], [7.145, 0.439, 11.534], [5.911, 3.628, 12.028], [7.6, 8.695, 7.517], [8.974, 0.296, 9.575], [2.43, 9.941, 7.142], [10.201, 5.262, 11.891], [1.308, 3.098, 18.448], [3.637, 6.962, 14.753], [6.353, 6.068, 15.786], [6.28, 9.04, 23.758], [4.768, 0.455, 15.66], [3.99, 2.978, 18.254], [2.782, 9.043, 23.76], [0.982, 5.707, 18.022], [7.918, 8.183, 17.94], [9.676, 9.575, 18.144], [9.542, 2.768, 19.512], [4.527, 6.637, 21.755], [4.962, 0.34, 17.795], [9.724, 3.369, 16.535], [4.525, 2.639, 23.332], [9.779, 6.601, 23.717], [1.029, 9.362, 21.946], [2.779, 3.788, 23.769], [4.351, 5.753, 17.801], [6.276, 1.346, 23.703], [6.326, 8.028, 19.993], [2.779, 10.477, 22.226], [1.021, 1.391, 21.747], [6.281, 10.478, 22.23], [4.525, 1.387, 21.746], [10.101, 8.062, 19.34], [9.78, 10.481, 22.233], [9.78, 9.045, 23.764], [9.771, 5.545, 20.139], [4.53, 9.36, 21.941], [8.029, 1.39, 21.75], [4.531, 7.893, 23.336], [0.892, 1.487, 19.621], [7.973, 1.556, 19.69], [1.026, 2.639, 23.337], [2.756, 4.514, 17.998], [6.274, 3.788, 23.759], [1.14, 6.852, 19.709], [7.944, 6.655, 19.575], [9.902, 4.341, 18.242], [8.032, 7.894, 23.337], [10.162, 9.054, 16.247], [6.277, 5.228, 22.236], [2.778, 5.229, 22.242], [4.542, 6.882, 19.633], [8.199, 5.369, 18.033], [1.03, 7.895, 23.342], [9.777, 1.349, 23.707], [6.276, 5.544, 20.07], [2.762, 0.77, 19.994], [4.232, 10.294, 13.716], [9.779, 5.231, 22.243], [8.032, 6.639, 21.754], [4.871, 7.129, 16.296], [9.786, 0.2, 20.102], [6.252, 0.195, 20.123], [8.03, 4.113, 21.949], [8.033, 9.362, 21.944], [2.782, 7.898, 19.728], [2.779, 6.6, 23.713], [7.999, 0.267, 18.111], [2.775, 1.346, 23.697], [1.028, 4.115, 21.955], [6.282, 6.598, 23.707], [6.354, 9.392, 18.518], [0.619, 0.539, 17.884], [4.524, 4.11, 21.944], [8.027, 2.642, 23.336], [9.776, 3.79, 23.769], [4.623, 1.52, 19.415], [6.062, 1.83, 15.54], [1.025, 6.642, 21.759], [8.19, 1.908, 14.368], [4.952, 8.382, 13.276], [1.043, 7.986, 11.859], [2.757, 5.196, 14.008], [2.416, 4.239, 15.941], [4.82, 8.195, 18.017], [6.235, 3.963, 17.193], [7.069, 3.536, 13.047], [2.93, 1.235, 15.447], [6.42, 2.632, 19.264], [8.168, 7.6, 15.488], [0.984, 5.672, 12.788], [0.143, 0.952, 14.838], [2.164, 0.551, 13.408], [2.824, 5.328, 20.02], [0.853, 9.253, 13.823], [5.64, 8.896, 15.503], [1.127, 2.173, 16.346]]}, "structure_after_r2SCAN": {"cell_angstrom": [10.5, 10.5, 29.0], "elements": "Si O O Si O O Si O O O O O O O O O O O Si Si O Si O O O O Si Si O O Si O O Si Si O Si O Si Si O O O O Si Si O O O O O O O Si Si O O O Si Si Si O O Si O O O Si O O O Si O O O O Hf O O O O Hf O O O O Hf O O O O O O Hf O Hf O O Hf O O O O Hf Hf Hf Hf Hf O Hf Hf Hf Hf O Hf Hf Hf O Hf O O O O Hf O Hf O O O O O O O O O O Hf O O Hf O Hf O O Sr Sm Sr Sm O O Sr O O O Sr O O Sm O O O Sm", "tags": "001001101000110110010000100110111011001001111000011011011100100101110101111211211112112222121222212212221121211121221122111221112212122211222112111111111111111111", "positions_angstrom": [[9.808, 4.388, 6.026], [6.827, 3.411, 7.82], [9.183, 6.574, 12.103], [0.954, 9.727, 6.474], [6.502, 7.398, 5.478], [4.87, 6.522, 9.881], [2.953, 4.46, 9.114], [2.878, 5.903, 8.382], [8.301, 7.469, 9.829], [0.759, 0.532, 5.488], [5.803, 4.938, 6.03], [9.678, 7.114, 7.482], [4.897, 4.968, 12.361], [4.884, 10.135, 10.826], [9.866, 4.404, 7.641], [2.367, 9.87, 11.339], [9.757, 3.836, 12.323], [4.779, 7.23, 7.315], [6.358, 0.833, 6.462], [8.696, 0.148, 11.154], [8.28, 4.0, 5.632], [10.03, 7.358, 5.919], [0.396, 3.266, 5.534], [7.738, 0.859, 7.361], [6.275, 4.081, 10.38], [0.888, 8.255, 5.793], [6.811, 3.658, 6.224], [8.217, 7.722, 11.434], [8.566, 10.046, 14.212], [4.859, 0.7, 7.178], [0.042, 4.095, 9.089], [3.476, 7.082, 12.037], [5.176, 2.25, 11.877], [3.263, 0.778, 7.612], [5.813, 3.248, 9.07], [3.052, 4.808, 10.693], [3.914, 7.117, 8.658], [10.159, 9.804, 7.496], [5.748, 1.028, 10.962], [6.037, 6.415, 6.673], [4.265, 3.652, 8.639], [10.006, 2.837, 9.962], [5.908, 1.676, 9.488], [1.588, 3.726, 8.777], [4.156, 5.9, 11.205], [0.844, 1.93, 6.339], [7.196, 6.24, 7.832], [6.655, 10.052, 5.481], [10.175, 5.834, 5.352], [1.445, 2.417, 11.957], [10.464, 5.325, 10.206], [2.39, 1.992, 6.902], [3.166, 0.725, 9.215], [10.099, 10.085, 14.681], [7.415, 8.677, 5.875], [9.11, 9.119, 11.534], [9.616, 1.205, 11.953], [3.35, 8.525, 9.243], [9.21, 0.554, 8.008], [8.287, 7.394, 8.25], [10.428, 2.558, 11.526], [6.299, 2.237, 5.617], [8.869, 8.301, 5.231], [3.399, 9.908, 10.143], [10.222, 1.77, 7.538], [6.839, 7.827, 12.182], [7.162, 0.476, 11.524], [5.978, 3.724, 11.981], [7.6, 8.695, 7.517], [8.972, 0.306, 9.571], [2.43, 9.941, 7.142], [10.208, 5.313, 11.858], [1.2, 3.446, 18.385], [3.465, 7.366, 14.662], [6.124, 6.388, 15.583], [6.163, 9.382, 23.598], [4.796, 0.794, 15.516], [3.865, 3.293, 18.133], [2.665, 9.385, 23.6], [0.876, 6.028, 17.869], [7.816, 8.501, 17.808], [9.566, 9.896, 18.023], [9.404, 3.085, 19.317], [4.41, 6.979, 21.596], [4.878, 0.677, 17.64], [9.647, 3.657, 16.37], [4.408, 2.981, 23.172], [9.661, 6.943, 23.557], [0.912, 9.704, 21.787], [2.662, 4.13, 23.61], [4.245, 6.102, 17.684], [6.159, 1.688, 23.543], [6.222, 8.365, 19.842], [2.662, 10.819, 22.067], [0.904, 1.734, 21.587], [6.164, 10.82, 22.07], [4.408, 1.729, 21.586], [9.971, 8.389, 19.226], [9.663, 10.823, 22.073], [9.663, 9.387, 23.605], [9.651, 5.857, 19.965], [4.413, 9.702, 21.781], [7.912, 1.732, 21.591], [4.413, 8.235, 23.177], [0.772, 1.807, 19.49], [7.85, 1.876, 19.529], [0.909, 2.981, 23.177], [2.66, 4.853, 17.934], [6.156, 4.13, 23.6], [1.014, 7.186, 19.557], [7.833, 6.979, 19.417], [9.794, 4.664, 18.076], [7.914, 8.236, 23.177], [10.06, 9.323, 16.152], [6.16, 5.57, 22.076], [2.66, 5.571, 22.082], [4.426, 7.246, 19.5], [8.106, 5.718, 17.835], [0.912, 8.238, 23.182], [9.66, 1.691, 23.548], [6.166, 5.876, 19.892], [2.648, 1.095, 19.842], [4.322, 10.618, 13.581], [9.662, 5.573, 22.083], [7.915, 6.982, 21.595], [4.707, 7.494, 16.188], [9.651, 0.53, 19.946], [6.144, 0.517, 19.96], [7.912, 4.456, 21.79], [7.916, 9.704, 21.784], [2.647, 8.236, 19.569], [2.662, 6.942, 23.553], [7.899, 0.598, 17.928], [2.658, 1.688, 23.538], [0.911, 4.457, 21.795], [6.165, 6.94, 23.548], [6.249, 9.718, 18.36], [0.548, 0.82, 17.774], [4.407, 4.453, 21.785], [7.91, 2.984, 23.177], [9.659, 4.132, 23.609], [4.513, 1.83, 19.274], [6.052, 2.207, 15.458], [0.908, 6.984, 21.599], [8.255, 2.246, 14.455], [4.95, 8.613, 13.143], [1.018, 8.05, 11.864], [2.835, 5.399, 13.938], [2.386, 4.517, 15.898], [4.679, 8.56, 17.9], [6.102, 4.324, 17.099], [7.168, 3.707, 12.961], [2.973, 1.547, 15.286], [6.3, 2.954, 19.127], [8.0, 7.899, 15.41], [0.992, 5.746, 12.722], [0.12, 1.154, 14.717], [2.138, 0.73, 13.289], [2.705, 5.675, 19.891], [0.751, 9.409, 13.736], [5.619, 9.211, 15.446], [1.138, 2.458, 16.239]]}, "notes_on_the_results": {"known_limit": "Where our DFT code holds a lanthanide's 4f shell in the core, it uses pslibrary's PAW files with an added f projector. That projector was set by agreement with VASP, so a repeat in VASP isn't wholly independent. "}, "run_times": ["melt and quench of 2 cells with the learned potential PET-MAD, 64 runs (162 atoms): 2,085 to 5,682 s each on 4 vCPUs (AMD EPYC, Intel Xeon).", "r²SCAN relaxation in our DFT code, 128 runs (162 atoms): 158 to 825 s each on 16 vCPUs (AMD EPYC, Intel Xeon).", "HSE06 single point in our DFT code, 4 runs (162 atoms): 717 to 1,024 s each on 16 vCPUs (Intel Xeon)."]}